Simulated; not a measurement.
{"formula": "Na2AgPtO4", "space_group": "P2/m", "property": "relaxed structure and formation energy", "method": {"name": "r²SCAN", "program": "our DFT code", "known_error": "On oxides and halides in our tests, it missed measured formation enthalpies by 0.07 eV per atom and volumes by 1% on average. Its competing phases and elements may have used any of our builds. Put on one zero, their energies agreed within 0.13 meV per atom in nine of ten, but about one magnetic run in fifty ended in another state."}, "notes": ["A learned potential took the relaxation's first steps, and DFT finished it. No distortion of lower symmetry was looked for, except any that an order of spins or orbitals brings, so the crystal may be unstable against one.", "The values with spin–orbit coupling rest on a further run, with no atom moved and the spins started along c. All the others leave it out. In our tests on six compounds, our DFT code and VASP differed by 0.01 eV per atom on average in the coupling's effect on the formation energy.", "The hull is built from a list of measured and predicted phases of these elements, in the same method. Most of those were relaxed by a learned potential and then loosely by DFT, which in a few left the potential's cell as it was.", "In our tests the cohesive energies of 22 transition metals missed by 0.4 eV per atom on average, and a compound carries its elements' errors in proportion.", "A label such as Na1 counts that element's sites, in the structure's order.", "The formation energy is relative to bcc Na, fcc Ag, fcc Pt and O₂ molecules.", "Our list of phases has no other structure of this formula, so none was compared.", "A non-collinear magnetic order, of which none was calculated, may be lower.", "Its gap is called direct or indirect in the zone of the magnetic cell, which is 4 times as large as the crystal's primitive cell and folds its bands.", "r²SCAN can choose the wrong magnetic order, or give one to a crystal that really has none."], "caution": "Some of these results are doubtful; see the notes after them.", "structure": {"cell": {"a": 5.727, "b": 3.12, "c": 6.128, "beta": 117.35}, "sites": [["Na", "1a", 0, 0, 0], ["Na", "1h", 0.5, 0.5, 0.5], ["Ag", "1c", 0, 0, 0.5], ["Pt", "1e", 0.5, 0.5, 0], ["O", "2m", 0.459, 0, 0.1962], ["O", "2n", 0.1091, 0.5, 0.7748]], "relaxed_in": "r²SCAN", "before_relaxation": {"source": "a calculated one from the Alexandria database", "space_group": "P2/m", "cell": {"a": 5.839, "b": 3.173, "c": 6.194, "beta": 116.44}, "sites": [["Na", "1a", 0, 0, 0], ["Na", "1h", 0.5, 0.5, 0.5], ["Ag", "1c", 0, 0, 0.5], ["Pt", "1e", 0.5, 0.5, 0], ["O", "2m", 0.4541, 0, 0.1935], ["O", "2n", 0.1181, 0.5, 0.7752]]}}, "values": {"formation_energy_eV_per_atom": -1.013, "energy_above_hull_meV_per_atom": 30, "cohesive_energy_eV_per_atom": 3.77, "band_gap_eV": 0.46, "gap_is_direct": false, "least_direct_gap_eV": 0.65, "density_g_per_cm3": 7.05, "volume_Å3_per_atom": 12.16, "magnetic_order": "antiferromagnetic", "kind_of_order_is_decided_in_this_method": true, "net_moment_μB_per_formula_unit": 0.0, "formation_energy_with_spin_orbit_eV_per_atom": -1.025, "band_gap_with_spin_orbit_eV": 0.46, "dimensions_of_bonding": 3, "is_polar": false, "nearest_neighbours_Å": {"Pt–O": 2.02, "Ag–O": 2.17, "Na–O": 2.33}, "neighbours": {"Na1": "6 O (2 at 2.33 and 4 at 2.35 Å) [NaO₆ octahedron, angles 76 to 104°]", "Na2": "6 O (4 at 2.36 and 2 at 3.10 Å) and 2 Pt at 3.06 Å [2 more O at 3.36 Å]", "Ag": "6 O (4 at 2.17 and 2 at 2.79 Å)", "Pt": "6 O (2 at 2.02 and 4 at 2.05 Å) [PtO₆ octahedron, angles 81 to 99°]", "O1": "2 Pt at 2.05 Å (99° apart), 3 Na (1 at 2.33 and 2 at 2.36 Å) and 1 Ag at 2.79 Å", "O2": "1 Pt at 2.02 Å, 2 Ag at 2.17 Å and 3 Na (2 at 2.35 and 1 at 3.10 Å)"}, "shortest_distances_of_other_pairs_Å": {"Na–Ag": 3.06, "Na–Na": 3.12, "Ag–Ag": 3.12, "Pt–Pt": 3.12, "Ag–Pt": 3.46}, "lowest_mixture_of_other_formulas": [{"formula": "Na2PtO3", "space_group": "Fddd", "share_of_atoms": 0.667, "formation_energy_eV_per_atom": -1.335, "structure_is_from": "the Materials Project"}, {"formula": "NaAg3O4", "space_group": "Pm-3n", "share_of_atoms": 0.222, "formation_energy_eV_per_atom": -0.514, "structure_is_by_analogy": true}, {"formula": "AgPtO3", "space_group": "Cmmm", "share_of_atoms": 0.069, "formation_energy_eV_per_atom": -0.463, "structure_is_from": "our own calculations"}, {"formula": "Ag2O", "space_group": "Pn-3m", "share_of_atoms": 0.042, "formation_energy_eV_per_atom": -0.148, "structure_is_from": "the Materials Project"}], "energy_above_that_mixture_meV_per_atom": 30}, "notes_on_the_results": {"notes": ["Through its 6 O, Na1 shares edges with 6 Na, 2 Ag and 4 Pt, and corners with 6 Ag. Through its 6 O, Na2 shares edges with 6 Na, 4 Ag and 2 Pt, and corners with 6 Pt. Through its 6 O, Ag shares edges with 6 Na, 2 Ag and 4 Pt, and corners with 6 Na. Through its 6 O, Pt shares edges with 6 Na, 4 Ag and 2 Pt, and corners with 6 Na.", "In its magnetic order, a distortion shifts atoms by up to 0.05 Å, which is averaged out in the structure that is given.", "Without a U, the gap in r²SCAN of a compound with moments on an open d shell can be several times too narrow."]}, "run_times": {"relaxation_and_ground_state": ["The learned potential PET-MAD, first guess at the structure, which DFT may not use (8 atoms): 16 s on 4 vCPUs (AMD EPYC).", "Our DFT code, r²SCAN single point, 6 runs (8 atoms): from 10 s (288 k-points, light settings) to 16 s (288 k-points, spin-polarised, light settings) on 4 vCPUs (Intel Xeon), summing to 86 s.", "Our DFT code, r²SCAN single point, 11 runs (spin-polarised): from 9 s (16 atoms, 144 k-points, light settings) to 2.2 min (32 atoms, 256 k-points) on 16 vCPUs (Intel Xeon), summing to 5.5 min.", "Our DFT code, r²SCAN relaxation, 3 runs (spin-polarised): from 17 s (8 atoms, 360 k-points, 7 steps) to 58 s (16 atoms, 512 k-points, 4 steps) on 16 vCPUs (Intel Xeon), summing to 1.9 min.", "Our DFT code, r²SCAN single point with band energies, 4 runs (32 atoms, spin-polarised): from 26 s (36 k-points, bands at 14 k-points) to 3.0 min (256 k-points, bands at 180 k-points) on 16 vCPUs (Intel Xeon), summing to 7.0 min.", "Our DFT code, r²SCAN+SOC single point with band energies (32 atoms, 36 k-points, bands at 14 k-points): 74 s on 16 vCPUs (Intel Xeon).", "Together these used 4.3 vCPU-hours."]}}